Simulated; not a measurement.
{"reaction": "WCl4 + NH3 → WCl3(NH2) + HCl", "what": "Exchange of Cl in tungsten tetrachloride with NH3, in the gas", "ligands": {"NH2": "amido"}, "about": "Each species is calculated as one uncharged molecule in vacuum, in its lowest form found, whatever its form in a real solid, liquid or vapour. Molecules are chosen to fill series, and some have never been made.", "series": ["Exchange of Cl in MCl4 with NH3, in the gas", "Exchange of X in WX4 with NH3, in the gas", "Exchange of Cl in WCl4 with a co-reactant, in the gas"], "method": {"program": "The DFT code, in Gaussian basis sets, with all electrons and scalar relativity (X2C).", "structures": "Shapes, conformers and spins were searched with the learned potential OrbMol-v2. The lowest few of each spin were then relaxed in PBE0-D3(BJ), which also gave the harmonic vibrations. That used x2c-TZVPPall on C and H, and the energies' basis on other atoms.", "energies": "Single points on those structures, each with a search for lower electronic states, in x2c-TZVPPall (quadruple zeta from K on) with added diffuse functions, and with no counterpoise correction. Open shells are unrestricted, and so is a singlet where that lowers it. Each species has the spin that is lowest in ωB97M-V, which is the main method. ωB97M(2) is a double hybrid. Its second-order term can fail badly for a partly filled d shell, above all in the first row.", "CCSD(T)": "On restricted Hartree–Fock orbitals, in x2c-TZVPPall, plus MP2's change on going to x2c-QZVPPall with added diffuse functions. Hf to Hg instead have cc-pwCVTZ-PP and cc-pwCVQZ-PP, with core potentials. The valence is correlated, with any shells just under it, and the rest is frozen. It isn't extrapolated to a complete basis.", "thermal_terms": "An ideal gas at 1 bar, of rigid rotors with PBE0-D3(BJ)'s unscaled harmonic vibrations. The entropy of modes under about 100 cm⁻¹ is damped by Grimme's formula. Only one conformer counts, so entropies and free energies of floppy molecules are rough. All the methods share these terms, and the spin–orbit shift.", "charges_and_bond_orders": "Intrinsic charges and spin populations come from the DFT code's own form of intrinsic atomic orbitals, and bond orders are Wiberg–Mayer indices in similar orbitals.", "spin_orbit_coupling": "Its shift is that of self-consistent two-component PBE0, in a triple-zeta basis with spin–orbit core potentials on heavy atoms. A light degenerate radical has its first-order lowering instead, and a free F, Cl or Br atom has its hydride's shift plus that lowering (an atom's from the DFT code's built-in PBE atom)."}, "check_against_measurements": "This reaction counts as unchecked, as the check had too few cases like it. On 30 measured exchange enthalpies (nearly all the mean, per ligand, of replacing all of a centre's halides, methyls or hydrides with HF or water), ωB97M-V is off by a mean of 5 kJ/mol (11%), and passes the marks that were set beforehand.", "check_of_the_search": "Of 139 random reactions that were searched again, with 2.5 times the effort and other random starts, 0 of 263 species and 2 of 32 saddles came out over 4 kJ/mol lower. The largest fall in a barrier was 41 kJ/mol (13%). The reaction enthalpies moved by a mean of 0.1 kJ/mol (0.04%). That leaves out 1 whose repeat hadn't ended.", "products_less_reactants": {"enthalpy_at_298_K_kJ_per_mol": {"ωB97M-V": 38.6, "PBE0-D3(BJ)": 43.5, "r²SCAN-D4": 47.8, "ωB97M(2)": 39.8, "CCSD(T)": 38.0}, "agreement": "The 5 values agree on its sign. They span 10 kJ/mol, or 26% of ωB97M-V's.", "its_parts_kJ_per_mol": {"ωB97M-V electronic energy": 47.1, "spin–orbit shift": 0.6, "PBE0-D3(BJ) zero-point energy": -8.8, "heating to 298 K": -0.4}, "PBE0-D3(BJ)_entropy_at_298_K_J_per_mol_K": 10, "ωB97M-V_Gibbs_energy_at_1_bar_kJ_per_mol": {"298 K": 36, "500 K": 32, "700 K": 28}, "D3(BJ)_dispersion's_part_of_PBE0's_value_kJ_per_mol": 0.2}, "barrier": {"path": "One step, in the reactant's spin, in which one molecule of the co-reactant binds to the centre, and passes a hydrogen to the leaving ligand's donor atom. No other mechanism was searched, and one may be faster. Any complex of the two reactants isn't calculated here. Where a Lewis acid meets a base such as NH3 or H2O, the barrier from their complex can be higher by 100 kJ/mol or more.", "search": "It's the lowest found in 16 tries with the learned potential OrbMol-v2, refined in PBE0-D3(BJ). It was followed downhill to both sides in PBE0-D3(BJ) too.", "check_against_measurements": "This kind of step is unchecked, as the check had no such case. A check on 9 measured activation energies (of β-hydride elimination from alkyls of B, Al and Ga, and of the decay of SiH4, Si2H6 and GeH4) missed its marks, as only 5 gave a saddle in PBE0. With ωB97M-V added for such saddles, 9 of the same cases give one, and ωB97M-V is off by a mean of 10 kJ/mol (6.3%), and most on Si2H6, whose saddle lies under its products. Its changes between like molecules are 83% off, and too few are clear for a verdict.", "from_the_separate_reactants_to_the_saddle_without_tunnelling": {"enthalpy_at_298_K_kJ_per_mol": {"ωB97M-V": 43.3, "PBE0-D3(BJ)": 41.4, "r²SCAN-D4": 45.1, "ωB97M(2)": 43.5, "CCSD(T)": 45.6}, "agreement": "The 5 values agree on its sign. They span 4 kJ/mol, or 10% of ωB97M-V's.", "its_parts_kJ_per_mol": {"ωB97M-V electronic energy": 52.2, "spin–orbit shift": 1.3, "PBE0-D3(BJ) zero-point energy": -5.2, "heating to 298 K": -5.1}, "PBE0-D3(BJ)_entropy_at_298_K_J_per_mol_K": -134, "ωB97M-V_Gibbs_energy_at_1_bar_kJ_per_mol": {"298 K": 83, "500 K": 110, "700 K": 135}, "D3(BJ)_dispersion's_part_of_PBE0's_value_kJ_per_mol": -11.6}, "saddle_in_PBE0-D3(BJ)": {"imaginary_wavenumber_cm⁻¹": 510, "breaking": [{"bond": "N–H", "length_Å": 1.624, "order": 0.21}, {"bond": "W–Cl", "length_Å": 2.679, "order": 0.28}], "forming": [{"bond": "Cl–H", "length_Å": 1.381, "order": 0.69}, {"bond": "W–N", "length_Å": 1.996, "order": 0.88}], "moving_hydrogen's_intrinsic_charge_e": 0.25, "centre's_intrinsic_charge_e": 1.19, "atoms_Å": "W 0.000 0.000 0.000; Cl -0.146 -1.781 1.376; Cl 0.231 -0.264 -2.224; Cl 2.146 0.604 0.471; Cl -2.666 -0.205 -0.169; N -0.811 1.727 0.587; H -2.182 0.856 0.570; H -0.284 2.299 1.238; H -1.218 2.330 -0.119"}}, "rates": {"method": "Transition-state theory for this one path, with no tunnelling or recrossing, for a free precursor molecule in 100 Pa of the co-reactant. It's capped where the step or its reverse would outrun the collisions of hard spheres 5 Å across. Where the two bind by over about 90 kJ/mol, most of the precursor can be held as their complex, and reacts more slowly than this. It's the forward rate alone, in the high-pressure limit, so a small molecule at a reactor's pressure can be far slower, and a surface far faster. The rates aren't checked against measurements, and an error of 10 kJ/mol changes one 8-fold at 300 °C. The methods share their entropies, whose error can be tenfold too, and isn't in the spread.", "200 °C": {"log10_of_the_rate_per_s": {"ωB97M-V": -1.7, "PBE0-D3(BJ)": -1.5, "r²SCAN-D4": -1.9, "ωB97M(2)": -1.8, "CCSD(T)": -2.0}, "spread_across_methods_in_powers_of_ten": 0.5, "in_ωB97M-V": {"set_by": "the saddle", "ΔH_kJ_per_mol": 44, "log10_of_the_prefactor_of_exp(−ΔH/RT)_per_s": 3.1}}, "300 °C": {"log10_of_the_rate_per_s": {"ωB97M-V": -0.8, "PBE0-D3(BJ)": -0.6, "r²SCAN-D4": -0.9, "ωB97M(2)": -0.8, "CCSD(T)": -1.0}, "spread_across_methods_in_powers_of_ten": 0.4, "in_ωB97M-V": {"set_by": "the saddle", "ΔH_kJ_per_mol": 45, "log10_of_the_prefactor_of_exp(−ΔH/RT)_per_s": 3.3}}, "400 °C": {"log10_of_the_rate_per_s": {"ωB97M-V": -0.1, "PBE0-D3(BJ)": 0.1, "r²SCAN-D4": -0.2, "ωB97M(2)": -0.1, "CCSD(T)": -0.3}, "spread_across_methods_in_powers_of_ten": 0.3, "in_ωB97M-V": {"set_by": "the saddle", "ΔH_kJ_per_mol": 46, "log10_of_the_prefactor_of_exp(−ΔH/RT)_per_s": 3.5}}}, "species": [{"species": "WCl4", "name": "tungsten tetrachloride", "formula": "Cl4W", "spin": "triplet", "⟨S²⟩_in_ωB97M-V": 2.008, "spins_tried": ["singlet", "triplet"], "electronic_energies_of_other_low_spins_over_this_one_kJ_per_mol": {"broken-symmetry singlet (a mixture of spins, with ⟨S²⟩ = 1.00 in ωB97M-V)": {"ωB97M-V": 29.8, "PBE0-D3(BJ)": 31.6, "r²SCAN-D4": 35.5, "ωB97M(2)": 29.0}}, "starts_relaxed": {"by the learned potential": 22, "by DFT, until clearly higher": 11}, "in_PBE0-D3(BJ)": {"bonds_to_the_centre": [{"ligand": "Cl", "count": 4, "distances_Å": {"W–Cl": 2.237}, "bond_order": 1.03, "relaxed_force_constant_N_per_m": 295, "ligand's_intrinsic_charge_e": -0.28}], "angles_degrees": {"Cl–W–Cl": [109, 110]}, "centre's_charge_e": {"intrinsic": 1.14, "Bader": 1.99}, "centre's_intrinsic_spin_population": 1.68, "dipole_moment_D": 0.01, "highest_filled_level_eV": -6.56, "orbital_gap_eV": 3.63, "zero_point_energy_kJ_per_mol": 12.4, "entropy_at_298_K_J_per_mol_K": 379, "strongest_harmonic_infrared_bands_[cm⁻¹,km/mol]": [[413, 230]], "atoms_Å": "W 0.000 0.000 0.000; Cl 0.535 -2.168 0.118; Cl 0.093 0.672 -2.131; Cl 1.447 1.191 1.221; Cl -2.070 0.304 0.791"}}, {"species": "NH3", "name": "ammonia", "formula": "H3N", "smiles": "N", "spin": "singlet"}, {"species": "WCl3(NH2)", "name": "amidotrichlorotungsten", "formula": "H2Cl3NW", "spin": "triplet", "⟨S²⟩_in_ωB97M-V": 2.008, "spins_tried": ["singlet", "triplet"], "electronic_energies_of_other_low_spins_over_this_one_kJ_per_mol": {"broken-symmetry singlet (a mixture of spins, with ⟨S²⟩ = 0.88 in ωB97M-V)": {"ωB97M-V": 23.0, "PBE0-D3(BJ)": 24.1, "r²SCAN-D4": 24.5, "ωB97M(2)": 19.6}}, "starts_relaxed": {"by the learned potential": 50, "by DFT, until clearly higher": 11}, "in_PBE0-D3(BJ)": {"bonds_to_the_centre": [{"ligand": "Cl", "count": 2, "distances_Å": {"W–Cl": 2.256}, "bond_order": 0.94, "relaxed_force_constant_N_per_m": 263, "ligand's_intrinsic_charge_e": -0.34}, {"ligand": "Cl", "count": 1, "distances_Å": {"W–Cl": 2.268}, "bond_order": 0.99, "relaxed_force_constant_N_per_m": 259, "ligand's_intrinsic_charge_e": -0.33}, {"ligand": "NH2", "count": 1, "distances_Å": {"W–N": 1.902}, "bond_order": 1.19, "relaxed_force_constant_N_per_m": 444, "ligand's_intrinsic_charge_e": -0.19}], "angles_degrees": {"Cl–W–Cl": [107, 116], "Cl–W–N": [93, 115]}, "centre's_charge_e": {"intrinsic": 1.21, "Bader": 2.04}, "centre's_intrinsic_spin_population": 1.76, "dipole_moment_D": 3.16, "highest_filled_level_eV": -5.87, "orbital_gap_eV": 3.25, "zero_point_energy_kJ_per_mol": 76.3, "entropy_at_298_K_J_per_mol_K": 395, "strongest_harmonic_infrared_bands_[cm⁻¹,km/mol]": [[393, 74], [410, 43], [512, 156], [728, 67], [3534, 57]], "atoms_Å": "W 0.000 0.000 0.000; Cl 1.103 1.320 1.460; Cl -0.197 -2.048 0.956; Cl -2.076 0.683 -0.561; N 1.048 -0.657 -1.445; H 1.423 -0.110 -2.208; H 1.296 -1.634 -1.524"}}, {"species": "HCl", "name": "hydrogen chloride", "formula": "HCl", "smiles": "Cl", "spin": "singlet"}], "run_times": ["search over shapes, conformers and spins, with the learned potential OrbMol-v2, 4 runs (2 to 7 atoms): 9 to 51 s each on 4 vCPUs (AMD EPYC).", "PBE0-D3(BJ) relaxations and vibrations, in the DFT code, 4 runs (2 to 7 atoms): 4 to 4,667 s each on 4 vCPUs (AMD EPYC).", "single points in four functionals, with PBE0's charges and bond orders, in the DFT code, 6 runs (2 to 7 atoms): 8 to 234 s each on 4 vCPUs (AMD EPYC).", "PBE0 single points without and with spin–orbit coupling, in the DFT code, 5 runs (2 to 9 atoms): 3 to 112 s each on 4 vCPUs (AMD EPYC).", "CCSD(T) in a triple-zeta basis, and MP2 in a quadruple-zeta one, in the DFT code, 3 runs (5 to 9 atoms): 206 to 718 s each on 16 vCPUs (AMD EPYC).", "CCSD(T) in a triple-zeta basis, and MP2 in a quadruple-zeta one, in the DFT code, 2 runs (2 to 4 atoms): 3 s each on 4 vCPUs (AMD EPYC).", "search for the saddle point, with the learned potential OrbMol-v2 (9 atoms): 88 s on 4 vCPUs (AMD EPYC).", "PBE0-D3(BJ) saddle search and vibrations, in the DFT code (9 atoms): 1,209 s on 8 vCPUs (AMD EPYC).", "single points in four functionals, with PBE0's charges and bond orders, in the DFT code (9 atoms): 128 s on 8 vCPUs (AMD EPYC)."]}